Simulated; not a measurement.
{"formula": "LaCoPdSb2", "space_group": "P4/nmm", "property": "band gap", "method": {"name": "HSE06, without phonons or spin–orbit coupling, but for the values that name the coupling", "program": "dft", "known_error": "In our tests HSE06 closed several narrow gaps, of up to 0.3 eV, and an optical one of 0.75 eV. A zero can also be false where the real crystal has a lower symmetry."}, "notes": ["The remaining notes are on the crystal's structure and ground state.", "r²SCAN puts the magnetic metals Cr, Fe and Co too low in energy beside many of their compounds, so one that has been made can seem unstable, most of all where that element is among its competing phases."], "structure": {"origin_choice": 2, "cell": {"a": 4.557, "c": 10.132}, "sites": [["La", "2c", 0.25, 0.25, 0.2511], ["Co", "2c", 0.25, 0.25, 0.6083], ["Pd", "2a", 0.75, 0.25, 0], ["Sb", "2b", 0.75, 0.25, 0.5], ["Sb", "2c", 0.25, 0.25, 0.8538]], "relaxed_in": "r²SCAN", "starting_structure": "a calculated one from the Open Quantum Materials Database"}, "values": {"band_gap_eV": 0.0, "band_gap_with_spin_orbit_eV": 0.0}, "ground_state": {"method": "r²SCAN", "program": "dft", "energy_above_hull_meV_per_atom": 34, "band_gap_eV": 0.0, "band_gap_with_spin_orbit_eV": 0.0, "magnetic_order": "none"}, "notes_on_the_results": {"notes": ["When HSE06 is made self-consistent with spin–orbit coupling, there is still no gap."]}, "run_times": {"this_property": ["HSE06 single point with band energies (10 atoms, 72 k-points, bands at 6 k-points): 23 s on 16 vCPUs (AMD EPYC).", "r²SCAN+SOC single point with band energies (10 atoms, 128 k-points, with a search for the band edges over many further k-points): 30 s on 16 vCPUs (AMD EPYC).", "HSE06+SOC single point with band energies (10 atoms, 72 k-points, bands at 3 k-points): 2.9 min on 32 vCPUs (AMD EPYC).", "Together these used 1.8 vCPU-hours."]}}